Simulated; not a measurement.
{"formula": "ZnS", "space_group": "P3m1", "property": "refractive index and optical absorption", "method": {"name": "r²SCAN by independent particles, moved to HSE06's gap, without excitons, local fields, phonons or spin–orbit coupling", "program": "dft", "known_error": "In our tests on 54 crystals with direct gaps over 1.2 eV, it missed the refractive index measured below the gap by 3% on average, while Abbe numbers were about a quarter too high, and absorption near the edge was often only half the measured."}, "notes": ["The onsets share the error of HSE06's gap. In our tests on 150 semiconductors to which it gave 1 to 4 eV, HSE06 missed the measured gap by 0.3 eV on average, and was up to about 1 eV too narrow in ionic ones.", "The remaining notes are on the crystal's structure and ground state.", "The gap in r²SCAN is typically 20 to 30% too narrow, by our tests."], "structure": {"cell": {"a": 3.811, "c": 74.723}, "sites": [["Zn", "1a", 0, 0, 0], ["Zn", "1a", 0, 0, 0.0834], ["Zn", "1a", 0, 0, 0.2083], ["Zn", "1a", 0, 0, 0.2918], ["Zn", "1a", 0, 0, 0.4167], ["Zn", "1a", 0, 0, 0.5001], ["Zn", "1a", 0, 0, 0.6251], ["Zn", "1a", 0, 0, 0.75], ["Zn", "1a", 0, 0, 0.875], ["Zn", "1b", "1/3", "2/3", 0.0417], ["Zn", "1b", "1/3", "2/3", 0.1667], ["Zn", "1b", "1/3", "2/3", 0.3334], ["Zn", "1b", "1/3", "2/3", 0.4584], ["Zn", "1b", "1/3", "2/3", 0.5834], ["Zn", "1b", "1/3", "2/3", 0.7083], ["Zn", "1b", "1/3", "2/3", 0.7918], ["Zn", "1b", "1/3", "2/3", 0.9167], ["Zn", "1c", "2/3", "1/3", 0.1251], ["Zn", "1c", "2/3", "1/3", 0.25], ["Zn", "1c", "2/3", "1/3", 0.375], ["Zn", "1c", "2/3", "1/3", 0.5418], ["Zn", "1c", "2/3", "1/3", 0.6667], ["Zn", "1c", "2/3", "1/3", 0.8334], ["Zn", "1c", "2/3", "1/3", 0.9584], ["S", "1a", 0, 0, 0.0312], ["S", "1a", 0, 0, 0.1146], ["S", "1a", 0, 0, 0.2396], ["S", "1a", 0, 0, 0.323], ["S", "1a", 0, 0, 0.4479], ["S", "1a", 0, 0, 0.5313], ["S", "1a", 0, 0, 0.6563], ["S", "1a", 0, 0, 0.7813], ["S", "1a", 0, 0, 0.9063], ["S", "1b", "1/3", "2/3", 0.073], ["S", "1b", "1/3", "2/3", 0.1979], ["S", "1b", "1/3", "2/3", 0.3646], ["S", "1b", "1/3", "2/3", 0.4897], ["S", "1b", "1/3", "2/3", 0.6146], ["S", "1b", "1/3", "2/3", 0.7396], ["S", "1b", "1/3", "2/3", 0.823], ["S", "1b", "1/3", "2/3", 0.9479], ["S", "1c", "2/3", "1/3", 0.1563], ["S", "1c", "2/3", "1/3", 0.2813], ["S", "1c", "2/3", "1/3", 0.4063], ["S", "1c", "2/3", "1/3", 0.573], ["S", "1c", "2/3", "1/3", 0.6979], ["S", "1c", "2/3", "1/3", 0.8646], ["S", "1c", "2/3", "1/3", 0.9896]], "relaxed_in": "r²SCAN", "starting_structure": "a calculated one from the Materials Project"}, "values": {"refractive_index_at_long_wavelengths": 2.28, "electronic_permittivity": 5.21, "refractive_index_at_589_nm": 2.37, "birefringence_at_long_wavelengths": 0.003, "birefringence_at_589_nm": 0.004, "abbe_number": 20, "onset_of_direct_absorption_at_1_per_μm_eV": 3.41, "onset_above_band_gap_eV": 0.03, "onset_of_direct_absorption_at_10_per_μm_eV": 4.58, "direct_absorption_at_589_nm_per_μm": 0, "efficiency_of_an_ideal_solar_cell_0.5_μm_thick_by_direct_absorption_percent": 1.6}, "measured": ["Measured on ZnS (zincblende, F-43m): electronic permittivity 5.14.", "Measured on ZnS (ZnS type): electronic permittivity 5.07.", "Measured on ZnS (phase not stated): electronic permittivity 5.14 (298 K).", "Measured on ZnS (phase not stated): refractive index 2.356 (298 K).", "Measured on ZnS (phase not stated): refractive index 2.356 (Ag-activated).", "Measured on ZnS (wurtzite, P63mc): size of the birefringence 0.02.", "Measured on ZnS (wurtzite, P63mc): size of the birefringence 0.004 (single crystal, at 1400 nm)."], "ground_state": {"method": "r²SCAN", "program": "dft", "energy_above_hull_meV_per_atom": 0, "magnetic_order": "none"}, "notes_on_the_results": {"notes": ["Every transition is moved up by 0.67 eV, which makes the least direct gap 3.39 eV, as in HSE06. That is also its band gap.", "The transition across r²SCAN's least direct gap, at Γ, is allowed: its Kane energy 2|p|²/m is 11.09 eV, as a mean over polarisations. That is summed over the 7 transitions within about 0.03 eV of the lowest.", "The polarisations' onsets lie close together: their spread, from where one reaches 1 per μm to where all do, is 0.01 eV.", "Up to 10 eV, the mean ε₂, smoothed by 0.1 eV, has peaks of 16 at 7.1 eV and 9.0 at 8.8 eV."]}, "run_times": {"this_property": ["HSE06 single point (48 atoms, 25 k-points): 88 s on 32 vCPUs (Intel Xeon).", "r²SCAN single point with independent-particle optics (48 atoms, 64 k-points, 397 bands, k·p interpolation between the k-points): 2.9 min on 16 vCPUs (Intel Xeon).", "r²SCAN single point with independent-particle optics (48 atoms, 64 k-points, 1 k-point for the optics, 85 empty bands): 1.7 min on 16 vCPUs (Intel Xeon).", "Together these used 2.0 vCPU-hours."]}}